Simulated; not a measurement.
{"formula": "SiO2", "space_group": "P2/c", "property": "relaxed structure and formation energy", "method": {"name": "r²SCAN", "program": "dft", "known_error": "On oxides and halides in our tests, it missed measured formation enthalpies by 0.07 eV per atom and volumes by 1% on average. Its competing phases and elements may have used any of our builds. Put on one zero, their energies agreed within 0.13 meV per atom in nine of ten, but about one magnetic run in fifty ended in another state."}, "notes": ["A learned potential took the relaxation's first steps, and DFT finished it. No distortion of lower symmetry was looked for, except any that an order of spins or orbitals brings, so the crystal may be unstable against one.", "The hull is built from a list of measured and predicted phases of these elements, in the same method. Most of those were relaxed by a learned potential and then loosely by DFT, which in a few left the potential's cell as it was.", "A label such as Si1 counts that element's sites, in the structure's order.", "The formation energy is relative to diamond Si and O₂ molecules.", "The gap in r²SCAN is typically 20 to 30% too narrow, by our tests."], "values": {"formation_energy_eV_per_atom": -2.993, "energy_above_hull_meV_per_atom": 28, "cohesive_energy_eV_per_atom": 6.44, "band_gap_eV": 6.51, "gap_is_direct": false, "least_direct_gap_eV": 6.55, "density_g_per_cm3": 1.76, "volume_Å3_per_atom": 18.95, "magnetic_order": "none", "dimensions_of_bonding": 3, "is_polar": false, "nearest_neighbours_Å": {"Si–O": 1.6}, "neighbours": {"Si1, Si2, Si3, Si4 and Si5": "4 O at 1.60 to 1.62 Å [SiO₄ tetrahedron, angles 103 to 112°]", "O1, O3, O4 and O8": "2 Si at 1.60 to 1.61 Å (156 to 180° apart)", "O2, O5, O6, O7, O9 and O10": "2 Si at 1.61 to 1.62 Å (134 to 153° apart)"}, "shortest_distances_of_other_pairs_Å": {"Si–Si": 2.97}, "lowest_mixture_of_other_formulas": [{"formula": "Si6O13", "space_group": "C2/m", "share_of_atoms": 0.745, "formation_energy_eV_per_atom": -2.693, "structure_is_from": "the Materials Project"}, {"formula": "Si5O8", "space_group": "P1", "share_of_atoms": 0.255, "formation_energy_eV_per_atom": -2.453, "structure_is_from": "the Materials Project"}], "energy_above_that_mixture_meV_per_atom": -362}, "measured": ["Measured on SiO2 (phase not stated): band gap 9.0 eV (300 K).", "Measured on SiO2 (amorphous, fused silica): band gap 9.0 eV (298 K).", "Measured on SiO2 (amorphous): band gap 8.8 eV (photoconductivity threshold taken as the gap).", "Measured on SiO2 (phase not stated): cohesive energy 6.24 eV per atom (atomization enthalpy at 298 K, from measured heats, thermochemical cycle).", "Measured on SiO2 (quartz, P3121): cohesive energy 434 kcal/mol.", "Measured on SiO2 (α-quartz, P3121): cohesive energy 6.3861 eV per atom (0 K).", "Measured on SiO2 (amorphous, fused quartz): density 2200 kg/m³ (298 K).", "Measured on SiO2 (hexagonal quartz-like): density 2.65 g/cm³.", "Measured on SiO2 (amorphous, fused quartz glass): density 2.2 g/cm³ (293 K).", "Measured on SiO2 (alpha, P3121): formation enthalpy -910.94 kJ/mol, or -3.1471 eV/atom (298 K).", "Measured on SiO2 (alpha quartz, P3121): formation enthalpy -910.94 kJ/mol.", "Measured on SiO2 (phase not stated): formation enthalpy -217.7 kcal/mol (298 K, crystalline).", "Measured on SiO2 (P42/mnm): optical gap 8.75 eV (single crystal, 290 K, optical absorption threshold).", "Measured on SiO2 (P3221): volume 12.55 Å³/atom (diffraction).", "Measured on SiO2 (P3121): volume 12.56 Å³/atom (diffraction).", "Measured on SiO2 (P3221): volume 12.54 Å³/atom (diffraction)."], "structure": {"cell": {"a": 7.399, "b": 8.769, "c": 17.289, "beta": 114.19}, "sites": [["Si", "2e", 0, 0.4953, 0.25], ["Si", "4g", 0.0656, 0.1747, 0.0089], ["Si", "4g", 0.2715, 0.3449, 0.92], ["Si", "4g", 0.2898, 0.3501, 0.1793], ["Si", "4g", 0.31, 0.3973, 0.5561], ["O", "2a", 0, 0, 0], ["O", "2f", 0.5, 0.2911, 0.25], ["O", "4g", 0.1281, 0.3908, 0.8251], ["O", "4g", 0.1286, 0.2807, 0.5291], ["O", "4g", 0.1397, 0.385, 0.2234], ["O", "4g", 0.1926, 0.1981, 0.9528], ["O", "4g", 0.1968, 0.2205, 0.107], ["O", "4g", 0.2762, 0.4886, 0.9788], ["O", "4g", 0.3259, 0.4934, 0.6381], ["O", "4g", 0.4875, 0.3049, 0.9235]], "relaxed_in": "r²SCAN", "before_relaxation": {"source": "a calculated one from the Materials Project", "space_group": "P2/c", "cell": {"a": 7.4, "b": 8.761, "c": 17.289, "beta": 114.18}, "sites": [["Si", "2e", 0, 0.4961, 0.25], ["Si", "4g", 0.0659, 0.1746, 0.0092], ["Si", "4g", 0.2717, 0.3444, 0.9201], ["Si", "4g", 0.2897, 0.3499, 0.1796], ["Si", "4g", 0.3096, 0.3973, 0.556], ["O", "2a", 0, 0, 0], ["O", "2f", 0.5, 0.2908, 0.25], ["O", "4g", 0.127, 0.3901, 0.8253], ["O", "4g", 0.1278, 0.2811, 0.5289], ["O", "4g", 0.1405, 0.3856, 0.224], ["O", "4g", 0.1937, 0.1977, 0.9533], ["O", "4g", 0.1962, 0.2202, 0.1073], ["O", "4g", 0.2766, 0.4882, 0.9789], ["O", "4g", 0.3251, 0.4938, 0.6379], ["O", "4g", 0.4876, 0.305, 0.9233]]}}, "notes_on_the_results": {"notes": ["Through its 4 O, each Si shares corners with 4 Si (Si–O–Si 134 to 180°).", "The crystal lies 28 meV per atom above another structure of this formula, a measured one (COD 9005017) in space group P3_221. That structure has a formation energy of −3.021 eV per atom and 12.6 Å³ per atom, and is listed with 9 atoms in its primitive cell. On its own mesh of k-points, that structure's gap is 6.6 eV in r²SCAN.", "No moments survive from a start with parallel spins.", "The band gap is indirect, from the zone-boundary point k = (0.5, 0, 0) to Γ. The least direct gap lies at Γ. Here k is in the reciprocal axes of the conventional cell."]}, "run_times": {"relaxation_and_ground_state": ["The learned potential PET-MAD, first guess at the structure, which DFT may not use (54 atoms): 25 s on 4 vCPUs (AMD EPYC).", "r²SCAN single point, 2 runs (54 atoms): 18 s (12 k-points, spin-polarised) and 30 s (48 k-points) on 16 vCPUs (AMD EPYC).", "r²SCAN relaxation (54 atoms, 12 k-points, 4 steps): 18 s on 16 vCPUs (AMD EPYC).", "r²SCAN single point with band energies, 2 runs (54 atoms, 12 k-points): 25 s (bands at 20 k-points) and 43 s (bands at 47 k-points) on 16 vCPUs (AMD EPYC).", "Together these used 37 vCPU-minutes."]}}